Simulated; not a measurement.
{"formula": "La6RhAu2C", "space_group": "P2_1/c", "property": "Bader charges", "method": {"name": "r²SCAN, with Bader's analysis of the density", "program": "our DFT code", "known_error": "In our tests on over 100 crystals, our DFT code's and VASP's mean charges of an element differed by 0.01 e in the median, and by about 0.3 e at most, in perchlorates, where our DFT code's match a calculation with all the electrons."}, "notes": ["A Bader charge is not an oxidation state: in a salt it's usually smaller, and in an alloy it also counts how the atoms share the space.", "Our own script averages the atoms' charges, and gives any maximum of the density on a bond between two like atoms of a non-metal or metalloid to those atoms.", "Electrons between the atoms, as in an electride, count as an atom's unless the density has a maximum there.", "The values leave out spin–orbit coupling."], "values": {"mean_charges_e": {"La": 1.28, "Rh": -1.71, "Au": -1.98, "C": -2.02}, "mean_basin_volumes_Å3": {"La": 26.4, "Rh": 30.3, "Au": 39.5, "C": 19.1}}, "structure": {"cell": {"a": 7.081, "b": 7.677, "c": 12.7, "beta": 123.84}, "sites": [["La", "4e", 0.1363, 0.1817, 0.4368], ["La", "4e", 0.2718, 0.7018, 0.4439], ["La", "4e", 0.3793, 0.0314, 0.2615], ["Rh", "2a", 0, 0, 0], ["Au", "4e", 0.2146, 0.09, 0.7565], ["C", "2d", 0.5, 0, 0.5]], "relaxed_in": "r²SCAN", "starting_structure": "a calculated one from the Alexandria database"}, "ground_state": {"method": "r²SCAN", "program": "our DFT code", "energy_above_hull_meV_per_atom": 45, "magnetic_order": "none"}, "run_times": {"this_property": ["Our DFT code, r²SCAN single point with Bader charges (20 atoms, 168 k-points): 27 s on 16 vCPUs (AMD EPYC)."]}}